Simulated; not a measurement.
{"formula": "BaMgSi", "space_group": "Pnma", "property": "surface energy and band edges", "of": {"face": "(0 0 1)", "termination": "Ba, with Si at 1.81 Å beneath it as cut"}, "method": {"name": "r²SCAN on a slab, with HSE06 for the band edges that are marked so", "program": "dft", "known_error": "In our tests on ten faces, ionisation energies were on average 0.4 eV off in HSE06 and 0.8 in r²SCAN, and up to 1.1 and 1.7 too low (MgO), and seven faces' affinities 0.3 and 0.4 eV off on average, and up to 0.9 and 1.2; the surface energy is untested."}, "notes": ["The band edges are the crystal's own, and leave out the face's states in the gap.", "The cut isn't flat, but goes round some atoms.", "The slab is bare and stoichiometric. A learned potential (PET-OMat) chose its cut and starting positions, from which r²SCAN relaxed it, with its middle held. A reconstruction may have been missed."], "caution": "Some of these results are doubtful; see the notes after them.", "structure": {"cell": {"a": 8.227, "b": 4.787, "c": 8.505}, "sites": [["Ba", "4c", 0.0125, 0.25, 0.18], ["Mg", "4c", 0.1411, 0.25, 0.5672], ["Si", "4c", 0.2989, 0.25, 0.8928]], "relaxed_in": "r²SCAN", "starting_structure": "a calculated one from the Open Quantum Materials Database", "slab": {"atoms": 36, "thickness_A": 25.5, "surface_cell": {"a": 4.79, "b": 8.23, "gamma": 90.0}}}, "values": {"surface_energy_J_per_m2": 0.77, "ionisation_energy_eV": 1.27, "electron_affinity_eV": 0.99, "ionisation_energy_hse06_eV": 1.28, "electron_affinity_hse06_eV": 0.92, "gap_at_face_eV": 0.06, "empty_surface_states_below_conduction_bottom_eV": 0.22, "tensile_surface_stress_averaged_over_directions_N_per_m": 0.1, "outer_atoms_move_out_from_slab_middle_A": {"Ba": -0.2}}, "ground_state": {"method": "r²SCAN", "program": "dft", "energy_above_hull_meV_per_atom": 53, "magnetic_order": "none"}, "notes_on_the_results": {"notes": ["Those differ slightly, which adds to the error of any difference between the runs, and can by itself fail a check.", "The ionisation energy lies outside the usual range, so it may be wrong.", "The lowest of the face's empty states lies only 1.21 eV under the vacuum level, and so may reach well outside the face.", "The cut breaks 15.2 Ba–Si (3.39 to 3.56 Å) and 5.1 Mg–Si (3.06 Å) bonds per nm², besides 15.2 Ba–Mg (3.71 to 3.84 Å) and 10.2 Ba–Ba (3.89 Å) contacts, for the two new faces together.", "Another cut of this face gives 0.65 J/m².", "The remaining notes are on the crystal's structure and ground state.", "The crystal lies 53 meV per atom above another structure of this formula, a measured one (COD 9008329) in space group P4/nmm.", "In r²SCAN, a gap as narrow as this crystal's is often half the real one, or less."]}, "run_times": {"this_property": ["The learned potential PET-OMat, first guess at the structure, which DFT may not use (12 atoms): 6 s on 4 vCPUs (AMD EPYC).", "The learned potential PET-OMat, screening and relaxations of candidate slabs, 3 runs (at most 128 atoms): from 27 s (1 face) to 4.0 min (14 faces) on 16 vCPUs, summing to 5.2 min.", "r²SCAN relaxation in a fixed cell, 8 runs (cell with vacuum): from 13 s (24 atoms, 10 k-points, 5 steps) to 44 s (36 atoms, 15 k-points, 6 steps) on 16 vCPUs, summing to 3.8 min.", "r²SCAN single point, 7 runs (cell with vacuum): from 9 s (24 atoms, 24 k-points) to 31 s (36 atoms, 24 k-points) on 16 vCPUs, summing to 2.4 min.", "r²SCAN single point, 7 runs: from 14 s (12 atoms, 108 k-points) to 44 s (24 atoms, 24 k-points, cell with vacuum) on 4 vCPUs (AMD EPYC), summing to 2.6 min.", "r²SCAN single point with band energies, 4 runs (36 atoms, cell with vacuum): from 32 s (18 k-points, bands at 18 k-points) to 67 s (24 k-points, bands at 22 k-points) on 16 vCPUs, summing to 3.5 min.", "r²SCAN single point with band energies (12 atoms, 54 k-points, bands at 1 k-point): 9 s on 4 vCPUs (AMD EPYC).", "HSE06 single point with band energies (12 atoms, 54 k-points, bands at 5 k-points): 18 s on 16 vCPUs (AMD EPYC).", "HSE06 single point with band energies, 2 runs (12 atoms, 54 k-points, bands at 4 k-points): 22 to 28 s each on 16 vCPUs (AMD EPYC).", "HSE06 single point, 4 runs (24 atoms, 8 k-points, cell with vacuum): 36 to 48 s each on 16 vCPUs (AMD EPYC), summing to 2.9 min.", "r²SCAN single point (24 atoms, 8 k-points, cell with vacuum): 35 s on 4 vCPUs (AMD EPYC).", "Together these used 5.3 vCPU-hours.", "These runs were for 4 cuts of its faces together."]}}